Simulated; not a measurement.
{"step": "cyclo[C(CH(CH2)(CH3))CHCC(CH3)(O)CHCH]* + O* → cyclo[C(CH(CH2)2)CHCC(CH3)(O)CHCH]* + OH*", "face": "Ru(10-15)", "about": "Part of a network of reactions for the thermal atomic layer deposition of Ru on itself. The slab was cut from the crystal at rev-vdW-DF2's lattice (a = 2.711, c = 4.276 Å), and is 7.2 Å thick, with its lowest 50% of atoms held. It has narrow (0001) terraces, between steps of both close-packed sorts. In rev-vdW-DF2's tests of this slab with Cl, CO and an adatom, a finer k-mesh than the energies' moved an energy of adsorption by up to 0.01 eV (0.6%), a wider cell (where the site was the same) by 0.01 eV (0.6%), and more held layers by 0.13 eV (7.0%), where the percentages are of those energies' mean size.", "method": "Plane-wave PAW DFT in our DFT code. rev-vdW-DF2 made the structures and vibrations, from starts that learned potentials proposed, and r²SCAN+rVV10, optB88-vdW and RPBE are single points on those structures. optB88-vdW is close kin to rev-vdW-DF2, so their agreement shows little, and RPBE has no dispersion, so it binds large fragments too weakly. A star marks what is adsorbed. Each fragment is alone in its cell on a clean face, where a film that grows is crowded and rough. Energies are electronic, with no zero-point energy unless they say so. The slab is Ru100, with its lowest 50 atoms held, in a cell of 1.69 nm² by 25 Å, with a dipole correction. Its k-mesh is 2×2 shifted for structures and 2×2 shifted for energies, which are extrapolated from a Gaussian smearing of 0.2 eV. Each energy had a search for lower electronic states. rev-vdW-DF2's also tested for a magnet, and the other methods have spin only where it found one. Wavenumbers are with the slab held still, so by the reduced mass the stretch of a bond to one of its atoms is too low, by up to about half where that atom is much the lighter. Reactants and products are each at their lowest found, and apart, from runs that aren't among those timed here. Atoms count as bonded within 1.22 times the sum of their covalent radii plus 0.1 Å, and hollows of different stacking aren't told apart.", "search": "The learned potential PET-MAD began 18 scans and 40 guesses with the bonds half made, and refined the lowest, which it also tried at 24 other places. Another learned potential climbed from 32 copies of the lowest tops. DFT tried 2 of the lowest paths, and a lower one may exist. Moves between sites and conformers are taken to be faster than the step. One calculator jumped between all these structures, which is the likely cause of any warning on its trajectory's energy.", "known_errors": ["Against 15 barriers of small molecules on Ru, Rh, Ir and NiAl, derived from measurements (three are those of functionals that match molecular beams, one of them RPBE), the mean absolute error was 0.41 eV (46% of the mean size) in rev-vdW-DF2, 0.50 (55%) in r²SCAN+rVV10, 0.35 (39%) in optB88-vdW and 0.16 (18%) in RPBE. On average rev-vdW-DF2 put the 7 from the gas 0.56 eV (77%) too low, the 5 splittings on the surface 0.29 eV (31%) too low and the 3 recombinations 0.28 eV (22%) too high. In rev-vdW-DF2, 29 differences between them of over 0.2 eV (0.87 on average) were 58% off, and 86% had the right sign. So rev-vdW-DF2 missed our pass mark (0.2 eV and 25%, with differences under 50% off and 85% right in sign). RPBE met it. Trends between faces are barely tested. No measured case had a halogen, a precursor or a large ligand, or was on Mo or a silicide.", "A random 162 steps were searched again on PET-MAD alone, about three times as hard and from another seed. In rev-vdW-DF2 its top was over 0.1 eV lower (about 14% of a typical barrier) in 24, and that much higher in 11. Only 10 of the lower ones were converged saddles that lead to the products, and those were at most 0.5 eV lower.", "As a test of the program alone, VASP made r²SCAN+rVV10 single points on the same structures for 1099 steps of smaller fragments without spin. Its barriers differed from our DFT code's by a mean 0.004 eV (0.6% of their mean size), and by at most 0.03."], "outcome": "The top is a saddle that was converged on DFT's forces, with a negative curvature along its mode. DFT relaxations from its two sides gave the structures before and after it. Those could stop at 0.05 eV/Å, so either may be a shelf and no true minimum.", "top_above_the_reactants_eV": {"rev-vdW-DF2": 1.81, "r²SCAN+rVV10": 1.82, "optB88-vdW": 1.91, "RPBE": 2.26, "range": "0.45 eV, 23% of their mean size (0.10 eV without RPBE)"}, "reaction_energy_eV": {"rev-vdW-DF2": 0.42, "r²SCAN+rVV10": 0.38, "optB88-vdW": 0.47, "RPBE": 0.72, "range": "0.34 eV, 68% of their mean size (0.09 eV without RPBE)", "signs": "agree"}, "rates": {"about": "By transition-state theory, at kT/h over the highest in free energy of the top and the two sides, with no tunnelling, diffusion or count of equivalent paths. Where two fragments meet, a constant is per site, and is to be multiplied by both coverages. The adsorbate's atoms vibrate harmonically on a rigid slab, with imaginary modes and those under 50 cm⁻¹ raised to that, which understates the entropy of what is loosely bound.", "°C": [200, 300, 400], "forward": {"rev-vdW-DF2_zero_point_change_to_the_top_eV": -0.19, "rev-vdW-DF2_prefactor_over_the_top_at_300_°C_per_s": "1.2e+12", "log10_rate_constant_per_s": {"rev-vdW-DF2": [-5.2, -2.1, 0.0], "r²SCAN+rVV10": [-5.3, -2.3, -0.1], "optB88-vdW": [-6.3, -3.0, -0.8], "RPBE": [-10.0, -6.1, -3.4], "range": [4.8, 4.0, 3.4], "range_without_RPBE": [1.1, 0.9, 0.8]}}, "backward": {"rev-vdW-DF2_zero_point_change_to_the_top_eV": -0.15, "rev-vdW-DF2_prefactor_over_the_top_at_300_°C_per_s": "3.0e+12", "log10_rate_constant_per_s": {"rev-vdW-DF2": [-0.8, 1.6, 3.2], "r²SCAN+rVV10": [-1.3, 1.1, 2.8], "optB88-vdW": [-1.3, 1.1, 2.8], "RPBE": [-2.5, 0.2, 2.0], "range": [1.7, 1.4, 1.2], "range_without_RPBE": [0.5, 0.5, 0.4]}}}, "in_rev-vdW-DF2": {"apart": {"cyclo[C(CH(CH2)(CH3))CHCC(CH3)(O)CHCH]*": "C to 1 Ru (×5); C to 2 Ru; O to 2 Ru", "O*": "O to 2 Ru", "cyclo[C(CH(CH2)2)CHCC(CH3)(O)CHCH]*": "C to 1 Ru (×6); C to 2 Ru; O to 2 Ru", "OH*": "O to 2 Ru"}, "along_the_path": {"before": {"eV_against_the_top_on_the_structures_mesh": -1.5, "parting_C6–H9_Å": 1.1, "forming_H9–O24_Å": 3.07, "bonded": "C to 1 Ru (×5); C to 2 Ru; O to 2 Ru (×2)"}, "top": {"eV_against_the_top_on_the_structures_mesh": 0.0, "parting_C6–H9_Å": 1.48, "forming_H9–O24_Å": 1.24, "bonded": "C to 1 Ru (×6); C to 2 Ru; O to 2 Ru (×2)"}, "after": {"eV_against_the_top_on_the_structures_mesh": -1.28, "parting_C6–H9_Å": 3.01, "forming_H9–O24_Å": 0.98, "bonded": "C to 1 Ru (×6); C to 2 Ru; O to 2 Ru (×2)"}}, "at_the_top": {"bonds_to_the_slab_Å": {"C1–Ru(s)": [2.13], "C6–Ru(s)": [2.36], "C10–Ru(s)": [2.17], "C11–Ru(s)": [2.5], "C13–Ru(s)": [2.05, 2.15], "O19–Ru(s)": [2.06, 2.13], "C20–Ru(s)": [2.18], "C22–Ru(s)": [2.47], "O24–Ru(s)": [2.02, 2.03]}, "own_bonds_Å": {"C1–C4": 1.54, "C4–C6": 1.55, "C4–C10": 1.54, "C10–C11": 1.44, "C11–C13": 1.43, "C13–C14": 1.52, "C14–C15": 1.53, "C14–O19": 1.45, "C14–C20": 1.52, "C10–C22": 1.46, "C20–C22": 1.44, "H9–O24": 1.24}, "bader_charge_e": -2.1, "bader_charges_e": {"C1": -0.2, "C4": 0.09, "C6": -0.35, "C10": -0.1, "C11": -0.12, "C13": -0.3, "C14": 0.49, "C15": 0.02, "O19": -0.96, "C20": -0.12, "C22": -0.13, "O24": -0.98}, "work_function_eV": {"clean": 4.87, "with_it": 4.45}, "d_band_centre_of_the_bonded_atoms_when_clean_eV": -1.43, "largest_move_of_a_slab_atom_Å": 0.12, "wavenumbers_cm-1": "1577i 113 140 165 179 213 239 249 251 271 286 299 302 326 365 395 428 458 475 487 515 526 540 567 580 602 618 640 709 738 778 808 854 857 875 919 954 959 972 1015 1025 1032 1044 1059 1082 1127 1150 1168 1195 1218 1233 1253 1300 1318 1322 1340 1384 1393 1404 1421 1427 2536 2803 2849 2893 2918 2929 2933 2989 3003 3008 3015", "structure_Å": "C1 0.00 0.00 2.00; H2 0.16 -0.95 2.53; H3 -0.85 0.50 2.50; C4 1.29 0.84 2.04; H5 1.51 1.11 3.10; C6 2.47 0.00 1.50; H7 2.08 -1.05 1.30; H8 3.16 -0.29 2.32; H9 3.77 0.54 1.04; C10 1.08 2.18 1.30; C11 2.23 2.90 0.82; H12 3.16 2.34 0.84; C13 2.31 4.32 0.66; C14 1.26 5.17 1.36; C15 1.70 5.49 2.80; H16 0.94 6.12 3.29; H17 2.66 6.03 2.78; H18 1.83 4.57 3.37; O19 1.09 6.43 0.68; C20 -0.07 4.44 1.35; H21 -0.88 4.98 1.87; C22 -0.11 3.01 1.44; H23 -1.00 2.57 1.93; O24 4.92 1.00 0.99; Ru(s) -0.63 -0.50 0.03; Ru(s) 1.98 -0.64 -0.71; Ru(s) 0.60 1.71 -0.76; Ru(s) 1.96 3.96 -1.43; Ru(s) 4.02 5.10 -0.17; Ru(s) 0.62 6.35 -1.40; Ru(s) 2.68 7.45 -0.16; Ru(s) -0.71 4.09 -0.71; Ru(s) 6.47 0.27 -0.09; Ru(s) 5.32 2.66 -0.11"}}, "notes": ["Whatever has over nine atoms other than H is in a wider cell than the rest. Each energy is taken against its own cell's clean slab."], "run_times": ["a search for a fragment's poses with the learned potential PET-MAD (123 atoms): 1,113 s on 16 vCPUs (AMD EPYC).", "a search for a step's saddles with the learned potential PET-MAD (124 atoms): 2,175 s on 16 vCPUs (AMD EPYC).", "rev-vdW-DF2 search for a saddle and its ends in our DFT code, with the learned potential PET-MAD choosing the steps (124 atoms): 1,628 s on 16 vCPUs (Intel Xeon).", "rev-vdW-DF2 relaxation of a slab in our DFT code (100 atoms): 60 s on 16 vCPUs (AMD EPYC).", "rev-vdW-DF2 single point on a slab in our DFT code, with a search for lower electronic states, 3 runs (100 to 124 atoms): 44 to 1,655 s each on 16 vCPUs (AMD EPYC, Intel Xeon).", "r²SCAN+rVV10 single point on a slab in our DFT code, with a search for lower electronic states, 2 runs (100 to 124 atoms): 226 to 289 s each on 16 vCPUs (AMD EPYC).", "optB88-vdW single point on a slab in our DFT code, with a search for lower electronic states, 2 runs (100 to 124 atoms): 54 to 94 s each on 16 vCPUs (AMD EPYC).", "RPBE single point on a slab in our DFT code, with a search for lower electronic states, 2 runs (100 to 124 atoms): 59 to 60 s each on 16 vCPUs (AMD EPYC, Intel Xeon).", "searches for saddles and their ends with a learned potential, and not DFT (124 atoms): 30 s on one shared H100.", "rev-vdW-DF2 force constants of an adsorbate by finite differences in our DFT code, 4 runs (124 atoms): 1,289 to 4,674 s each on 16 vCPUs (AMD EPYC, Intel Xeon)."]}